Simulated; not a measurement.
{"formula": "Tl3BSe3", "space_group": "P2_1/m", "property": "point defect", "of": {"defect": "N on Se's site", "site": ["Se", "4f", 0.2456, 0.5822, 0.1669]}, "method": {"name": "HSE06 supercell at one k-point, with the atoms held where r²SCAN+rVV10 left them after a search in PBEsol, and corrected for its size", "program": "VASP 6.6.1, with our DFT code for the band gap and the permittivities, our DFT code for the step to the valence-band top, and pydefect 0.10.1 for the correction", "known_error": "Only two deep acceptors' levels were checked, which were 0.06 and 0.13 eV deeper than measured. Any check of this hybrid's levels against measurement, here or in the notes, used r²SCAN's step from the supercell's highest filled level to the valence-band top. None was repeated with the hybrid's own step, which is used here. That step is calculated in our DFT code, and is taken to be the same in VASP."}, "notes": ["Charges from +1 to −1 were calculated, in a supercell of 56 atoms whose images lie 12.2 Å apart. There, at one mean-value k-point, away from Γ, VASP relaxed eleven defect structures with PBEsol, and then, with r²SCAN+rVV10, the best at each charge that the defect held. A relaxation stops, often at its first step in the second functional, once it is predicted to gain under 4 meV more in the first or 8 meV in the second, and that gain is counted. One that runs out of steps may have up to 50 meV left. The size correction (after Kumagai and Oba) uses a static permittivity of 22 to 32 by axis. Of two sites it is on the one that is lowest at a charge of −1, by 0.23 eV in PBEsol. Its other charges were started only there, and on another site its levels may differ.", "Only the nearest neighbours are listed, so longer bonds may be left out.", "The remaining notes are on the crystal's structure and ground state.", "Without spin–orbit coupling, a narrow gap in r²SCAN+rVV10 of a compound of Sb, Te, Hg or Tl can be too wide as well as too narrow.", "With spin–orbit coupling a gap in r²SCAN+rVV10 is usually too narrow, so it needn't be nearer the real one than the gap without."], "structure": {"cell": {"a": 5.546, "b": 10.098, "c": 6.832, "beta": 97.01}, "sites": [["Tl", "2e", 0.1921, 0.25, 0.0201], ["Tl", "4f", 0.2679, 0.5571, 0.6672], ["B", "2e", 0.6071, 0.25, 0.7389], ["Se", "2e", 0.3106, 0.25, 0.5519], ["Se", "4f", 0.2456, 0.5822, 0.1669]], "relaxed_in": "r²SCAN+rVV10", "starting_structure": "a measured one from the Crystallography Open Database"}, "values": {"host_band_gap_eV": 1.23, "stable_charges": [1, -1], "transition_levels": [{"charges": "+1/-1", "above_valence_band_eV": null, "below_conduction_band_eV": null}]}, "ground_state": {"method": "r²SCAN+rVV10", "program": "our DFT code", "energy_above_hull_meV_per_atom": 0, "magnetic_order": "none"}, "notes_on_the_results": {"notes": ["VASP then ran HSE06 on two of the defect's structures and on the perfect cell, with the atoms held. Those are the states that were stable in r²SCAN or might become so, and the hybrid hasn't tested any other charge. The valence-band top is the perfect cell's highest level, moved by HSE06's own step from its k-point to the true top, and the gap of 1.2 eV is HSE06's by our DFT code. These values leave out spin–orbit coupling, which narrows the ground state's gap by 0.14 eV. The step from the perfect cell's highest filled level to the valence-band top is 0.36 eV, by two HSE06 runs in our DFT code on r²SCAN+rVV10's structures: the perfect supercell at its one k-point, and the crystal's own cell on a k-mesh. Having only one k-point shifts that level, usually downwards through the exact exchange, and counting the step from it cancels that error.", "As the Fermi level rises through the gap, the defect's charge goes from +1 to −1.", "At a charge of −1, it has 1 B at 1.30 Å, where Se had 1 B at 1.96 Å, and lies 0.8 Å off the site, and one B atom has moved 1.1 Å towards the defect's site. At a charge of +1, it has 1 B at 1.34 Å, where Se had 1 B at 1.96 Å, and lies 1.7 Å off the site.", "With two or more holes, this defect may have a lower structure than the search found, since the atoms around it can then bond or move in more ways than were tried. So the values that this is likeliest to change aren't given, and the others are for the structures that were found."]}, "run_times": {"this_property": ["Our DFT code, r²SCAN single point (14 atoms, 24 k-points): 13 s on 4 vCPUs (AMD EPYC).", "Our DFT code, r²SCAN single point (14 atoms, 108 k-points): 11 s on 16 vCPUs (AMD EPYC).", "Our DFT code, r²SCAN single point with band energies, 3 runs (14 atoms, 24 k-points): from 10 s (bands at 57 k-points) to 13 s (bands at 78 k-points) on 16 vCPUs (AMD EPYC), summing to 33 s.", "Our DFT code, HSE06 single point with band energies (14 atoms, 40 k-points, bands at 5 k-points): 4.2 min on 16 vCPUs (AMD EPYC).", "Our DFT code, r²SCAN single point with band energies (14 atoms, 72 k-points, bands at 4 k-points): 17 s on 4 vCPUs (AMD EPYC).", "Our DFT code, r²SCAN DFPT Γ-point phonons, permittivity and Born charges with their ground state (14 atoms, 60 k-points, further k-points of its own for the field's response): 2.7 min on 16 vCPUs (AMD EPYC).", "pydefect, finite-size charge corrections, 12 runs: 2 to 3 s each on 4 vCPUs, summing to 28 s.", "Our DFT code, HSE06 single point of the perfect supercell for the step to the valence-band top (56 atoms, 1 k-point): 15 s on 16 vCPUs (Intel Xeon).", "Our DFT code, HSE06 single point with band edges for the step to the valence-band top (14 atoms, 60 k-points): 72 s on 16 vCPUs (Intel Xeon).", "Its runs, timed or not, include those on the perfect crystal, and the semilocal search for the defect's structures."]}}